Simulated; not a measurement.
{"formula": "Ba6Mo3O14", "space_group": "P3", "property": "relaxed structure and formation energy", "method": {"name": "r²SCAN+U (U = 2.7 eV on Mo)", "program": "dft", "known_error": "On oxides and halides with a U in our tests, it missed measured formation enthalpies by 0.03 eV per atom and volumes by 1% on average. Its competing phases and elements may have used any of our builds. Put on one zero, their energies agreed within 0.13 meV per atom in nine of ten, but about one magnetic run in fifty ended in another state."}, "notes": ["DFT took every step of the relaxation. No distortion of lower symmetry was looked for, except any that an order of spins or orbitals brings, so the crystal may be unstable against one.", "The hull is built from a list of measured and predicted phases of these elements, in the same method. Most of those were relaxed by a learned potential and then loosely by DFT, which in a few left the potential's cell as it was.", "The energies of the metals with a U, and of O₂, F₂ and Cl₂, each have a shift that is fitted to measured formation enthalpies.", "A label such as Ba1 counts that element's sites, in the structure's order.", "The formation energy is relative to bcc Ba, Mo's fitted energy and O₂'s fitted energy.", "Its gap is called direct or indirect in the zone of the magnetic cell, which is twice as large as the crystal's primitive cell and folds its bands.", "The gap in r²SCAN+U may be too narrow, but a U on Mo or W can also open a gap in a crystal that is really a metal.", "r²SCAN+U can choose the wrong magnetic order, or give one to a crystal that really has none."], "caution": "Some of these results are doubtful; see the notes after them.", "structure": {"cell": {"a": 9.783, "c": 5.071}, "sites": [["Ba", "3d", 0.0044, 0.4312, 0], ["Ba", "3d", 0.3286, 0.2317, 0.5405], ["Mo", "1a", 0, 0, 0.0934], ["Mo", "1b", "1/3", "2/3", 0.5609], ["Mo", "1c", "2/3", "1/3", 0.2677], ["O", "1a", 0, 0, 0.7437], ["O", "1b", "1/3", "2/3", 0.212], ["O", "3d", 0.0597, 0.1917, 0.213], ["O", "3d", 0.2009, 0.7247, 0.685], ["O", "3d", 0.4618, 0.2741, 0.0516], ["O", "3d", 0.523, 0.1281, 0.4831]], "relaxed_in": "r²SCAN+U (U = 2.7 eV on Mo)", "before_relaxation": {"source": "a calculated one from the Alexandria database", "space_group": "P3", "cell": {"a": 9.939, "c": 5.164}, "sites": [["Ba", "3d", 0.0031, 0.4289, 0], ["Ba", "3d", 0.3302, 0.2347, 0.5364], ["Mo", "1a", 0, 0, 0.0954], ["Mo", "1b", "1/3", "2/3", 0.5678], ["Mo", "1c", "2/3", "1/3", 0.2643], ["O", "1a", 0, 0, 0.7468], ["O", "1b", "1/3", "2/3", 0.22], ["O", "3d", 0.0588, 0.1918, 0.2149], ["O", "3d", 0.199, 0.7225, 0.6916], ["O", "3d", 0.4617, 0.2754, 0.0482], ["O", "3d", 0.5216, 0.128, 0.48]]}}, "values": {"formation_energy_eV_per_atom": -2.666, "energy_above_hull_meV_per_atom": 94, "band_gap_eV": 1.12, "gap_is_direct": false, "least_direct_gap_eV": 1.14, "density_g_per_cm3": 5.28, "volume_Å3_per_atom": 18.27, "magnetic_order": "antiferromagnetic", "kind_of_order_is_decided_in_this_method": false, "net_moment_μB_per_formula_unit": 0.0, "dimensions_of_bonding": 3, "is_polar": true, "nearest_neighbours_Å": {"Mo–O": 1.77, "Ba–O": 2.58}, "neighbours": {"Ba1 and Ba2": "8 O at 2.58 to 3.07 Å", "Mo1 and Mo2": "4 O at 1.77 Å [MoO₄ tetrahedron]", "Mo3": "6 O (3 at 2.09 and 3 at 2.10 Å) [MoO₆ octahedron, angles 84 to 95°]", "O1, O2, O3 and O4": "1 Mo at 1.77 Å and 3 Ba at 2.79 to 3.07 Å", "O5 and O6": "1 Mo at 2.09 to 2.10 Å and 4 Ba at 2.58 to 2.87 Å"}, "shortest_distances_of_other_pairs_Å": {"Ba–Mo": 3.24, "Ba–Ba": 3.73}, "lowest_mixture_of_other_formulas": [{"formula": "Ba2MoO5", "space_group": "Pna2_1", "share_of_atoms": 0.696, "formation_energy_eV_per_atom": -2.771, "structure_is_by_analogy": true}, {"formula": "Ba2MoO4", "space_group": "Immm", "share_of_atoms": 0.304, "formation_energy_eV_per_atom": -2.735, "structure_is_from": "Alexandria"}], "energy_above_that_mixture_meV_per_atom": 94, "lower_form_from_a_second_start": {"space_group": "P1", "cell": {"a": 5.509, "b": 9.368, "c": 9.418, "alpha": 60.45, "beta": 89.23, "gamma": 88.87}, "sites": [["Ba", "1a", 0, 0, 0], ["Ba", "1a", 0.003, 0.8483, 0.5164], ["Ba", "1a", 0.5191, 0.3478, 0.7403], ["Ba", "1a", 0.5253, 0.7587, 0.8594], ["Ba", "1a", 0.5303, 0.2231, 0.2781], ["Ba", "1a", 0.9914, 0.482, 0.3635], ["Mo", "1a", 0.0882, 0.4377, 0.9676], ["Mo", "1a", 0.1887, 0.1114, 0.6267], ["Mo", "1a", 0.5485, 0.7782, 0.2949], ["O", "1a", 0.2086, 0.585, 0.7653], ["O", "1a", 0.2171, 0.2299, 0.0455], ["O", "1a", 0.217, 0.7609, 0.2976], ["O", "1a", 0.2386, 0.5044, 0.0977], ["O", "1a", 0.3876, 0.3046, 0.4966], ["O", "1a", 0.3909, 0.0482, 0.8168], ["O", "1a", 0.3946, 0.9808, 0.5619], ["O", "1a", 0.6739, 0.6384, 0.4973], ["O", "1a", 0.6811, 0.7387, 0.1374], ["O", "1a", 0.7049, 0.967, 0.248], ["O", "1a", 0.7579, 0.4288, 0.9539], ["O", "1a", 0.9942, 0.2472, 0.6867], ["O", "1a", 0.9961, 0.1701, 0.4354], ["O", "1a", 0.9981, 0.9207, 0.7595]]}}, "notes_on_the_results": {"notes": ["A second start reached a lower form with another magnetic state, so the kind of order isn't decided.", "Through its 8 O, each Ba shares faces with 2 Ba and 1 Mo, edges with 4 Ba and 1 Mo, and corners with 6 Ba and 3 Mo. Through their 4 O, Mo1 and Mo2 each share edges with 3 Ba, and corners with 6 Ba. Through its 6 O, Mo3 shares faces with 6 Ba, and corners with 6 Ba.", "Started from a learned potential's guess instead, DFT relaxes the crystal into another form, with space group P1 and 18.38 Å³ per atom, which is 5 meV per atom lower. That form is ferromagnetic, with moments of up to 0.42 μB within atomic spheres.", "Neighbours in that form: Ba1 has 7 O at 2.64 to 2.85 Å. Ba2 and Ba6 have 8 O (7 at 2.64 to 2.91 and 1 at 3.64 to 3.67 Å) and 2 Mo at 3.29 to 3.55 Å [more O from 4.20 Å]. Ba3, Ba4 and Ba5 have 8 O at 2.62 to 3.21 Å. Mo1 and Mo3 have 4 O at 1.83 to 1.84 Å [MoO₄ tetrahedron, angles 100 to 124°]. Mo2 has 6 O at 1.92 to 1.96 Å [MoO₆ octahedron]. O1, O2, O3, O4, O8, O9, O10 and O11 have 1 Mo at 1.83 to 1.84 Å and 3 Ba at 2.67 to 3.02 Å. O5 and O7 have 1 Mo at 1.95 to 1.96 Å and 4 Ba (3 at 2.62 to 2.65 and 1 at 3.64 to 3.67 Å). O6 has 1 Mo at 1.94 Å and 3 Ba (1 at 2.63 and 2 at 2.64 Å). O12, O13 and O14 have 1 Mo at 1.92 to 1.93 Å and 4 Ba at 2.65 to 3.21 Å. The shortest Ba–Ba distance is 3.90 Å.", "The other values and the later notes are of the crystal, and not of that form.", "Another structure of this formula, one from Alexandria in space group P1, lies 5 meV per atom below the crystal, which counts as a tie, and has nearly the same volume.", "Occupations of the d shells' natural orbitals, out of 1 for each spin, with U = 2.7 eV on Mo: Mo1, 0.41 × 3, 0.40 × 2 in both spins; Mo2, 0.41 × 3, 0.40 × 2 in both spins; Mo3, majority 0.97 × 2, 0.37 × 2, 0.28 and minority 0.33 × 2, 0.22, 0.20 × 2.", "The electrons with a U may settle in several states, and this is the lowest that a search found in this cell."]}, "run_times": {"relaxation_and_ground_state": ["The learned potential PET-MAD, first guess at the structure, which DFT may not use (23 atoms): 12 s on 4 vCPUs (Intel Xeon).", "r²SCAN+U single point, 3 runs (23 atoms, 36 k-points, spin-polarised): 49 s to 2.4 min each on 16 vCPUs (AMD EPYC), summing to 5.4 min.", "r²SCAN+U single point (23 atoms, 45 k-points, light settings): 1.9 min on 4 vCPUs (Intel Xeon).", "r²SCAN+U search for the lowest filling of the orbitals, 5 runs (spin-polarised, light settings): from 30 s (46 atoms, 3 k-points) to 11 min (23 atoms, 8 k-points) on 4 vCPUs, summing to 21 min.", "r²SCAN+U single point, 41 runs: from 9 s (46 atoms, 9 k-points, spin-polarised, light settings) to 2.0 min (46 atoms, 48 k-points, spin-polarised) on 16 vCPUs (AMD EPYC), summing to 23 min.", "r²SCAN+U single point, 4 runs (23 atoms, spin-polarised): from 20 s (12 k-points, light settings) to 79 s (24 k-points) on 4 vCPUs, summing to 2.5 min.", "r²SCAN+U relaxation, 4 runs (23 atoms, spin-polarised): from 25 s (24 k-points, 8 steps) to 2.3 min (45 k-points, 15 steps) on 16 vCPUs (AMD EPYC), summing to 5.0 min.", "r²SCAN+U single point with band energies, 2 runs (46 atoms, 4×4×4 k-mesh, spin-polarised): 85 s (bands at 29 k-points) and 93 s (bands at 37 k-points) on 16 vCPUs (AMD EPYC).", "Together these used 11 vCPU-hours."]}}